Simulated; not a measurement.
{"formula": "ThAuSi", "space_group": "P-6m2", "property": "orbital make-up of the electronic states", "method": {"name": "r²SCAN, with Löwdin's projections of the states", "program": "our DFT code", "known_error": "In our tests on 61 crystals, our DFT code and VASP agreed within 0.05 eV on a centre and 1 point on a share nine times in ten, but another choice of orbitals often changes a share by 10 to 60% of itself, and typically moves a centre by 0.1 eV, or by 0.3 for an early metal's d and 0.7 for a metal's p."}, "notes": ["Our DFT code projects the states on free atoms' orbitals, made orthogonal by Löwdin's method, and our own script averages over energy, so counts and shares are approximate.", "A shell's centre is the mean energy of the middle 80% of its filled states, over all its element's atoms, and its marks are the means around their 10% and 90% points. Its count includes its share of the bonds, so a formally empty shell has one too.", "Energies are from the Fermi level, and states are counted down to −12 eV, or −17 for Th 6d and Si 3p. A shell may have gaps between its marks, so its centre is a mean and needn't be a level. Weight in a distant band can pull a mark far out, and the centre too.", "Densities of states are of both spins, and are converged to about 5%, except beside narrow peaks and in dips. Those at the Fermi level are averaged over about 0.1 eV, so beside a steep edge they take in its tail.", "The rest of the states lies in shells that aren't named, such as most elements' outer s, or in no orbital, as between the atoms. Most metals' empty p shells aren't projected on, so their neighbours' counts and shares take in part of that weight.", "The d shell of Th is wide enough to take in part of the neighbours' states, so its weight in the filled states and at the Fermi level can be too high.", "The f shell of Th is empty in the free atom, so its count is mixed in from other states, and its weight in the filled states and at the Fermi level depends much on the projection.", "These states are calculated without spin–orbit coupling, which would split Au 5d, Th 5f and Th 6d."], "structure": {"cell": {"a": 4.285, "c": 4.202}, "sites": [["Th", "1a", 0, 0, 0], ["Au", "1d", "1/3", "2/3", 0.5], ["Si", "1f", "2/3", "1/3", 0.5]], "relaxed_in": "r²SCAN", "starting_structure": "a measured one from the Crystallography Open Database"}, "values": {"filled_shells": {"Th 6d": {"electrons_per_atom": 2.9, "centre_eV": -2.49, "lower_mark_eV": -7.3, "upper_mark_eV": -0.2}, "Th 5f": {"electrons_per_atom": 0.5, "centre_eV": -2.1, "lower_mark_eV": -6.1, "upper_mark_eV": -0.2}, "Au 5d": {"electrons_per_atom": 9.4, "centre_eV": -5.71, "lower_mark_eV": -6.9, "upper_mark_eV": -4.2}, "Si 3p": {"electrons_per_atom": 3.1, "centre_eV": -2.93, "lower_mark_eV": -6.5, "upper_mark_eV": -0.8}}, "states_at_the_fermi_level_per_eV_per_atom": 0.76, "mean_states_per_eV_per_atom_in_ranges_from_the_fermi_level": {"−1.5 to 0 eV": 0.67, "−0.3 to 0 eV": 0.76, "0 to 0.3 eV": 0.63, "0 to 1.5 eV": 0.46}, "shares_at_the_fermi_level_percent": {"Th 6d": 66, "Th 5f": 11, "Si 3p": 6, "Au 5d": 6, "the rest": 11}, "states_at_the_fermi_level_per_eV_per_atom_of_its_element": {"Th 6d": 1.52, "Th 5f": 0.24, "Au 5d": 0.13, "Si 3p": 0.15}}, "ground_state": {"method": "r²SCAN", "program": "our DFT code", "energy_above_hull_meV_per_atom": 0, "magnetic_order": "none"}, "notes_on_the_results": {"notes": ["Within 1.5 eV of the Fermi level the density of states, per eV and atom and averaged over about 0.1 eV, is highest (1.08) at +1.35 eV. Within 1.5 eV of the Fermi level it is lowest (0.067) at +0.90 eV."]}, "run_times": {"this_property": ["Our DFT code, r²SCAN single point with density of states (3 atoms, 900 k-points, 5,184-point k-mesh for the density of states): 25 s on 4 vCPUs (AMD EPYC)."]}}